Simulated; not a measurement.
{"formula": "RbHgICl2", "space_group": "Pmmn", "property": "refractive index and optical absorption", "method": {"name": "r²SCAN+rVV10 by independent particles, moved to HSE06's gap, without excitons, local fields, phonons or spin–orbit coupling", "program": "dft", "known_error": "In our tests on 54 crystals with direct gaps over 1.2 eV, it missed the refractive index measured below the gap by 3% on average, while Abbe numbers were about a quarter too high, and absorption near the edge was often only half the measured."}, "notes": ["If p, d or f levels of Hg and I form a band edge, spin–orbit coupling mixes them, which can brighten a weak or forbidden transition, though not one that parity forbids, and can shrink the spread between polarisations.", "The onsets share the error of HSE06's gap. In our tests on 150 semiconductors to which it gave 1 to 4 eV, HSE06 missed the measured gap by 0.3 eV on average, and was up to about 1 eV too narrow in ionic ones.", "The remaining notes are on the crystal's structure and ground state.", "The gap of a halide in r²SCAN+rVV10 is typically 25 to 35% too narrow, by our tests.", "With spin–orbit coupling a gap in r²SCAN+rVV10 is usually too narrow, so it needn't be nearer the real one than the gap without."], "caution": "Some of these results are doubtful; see the notes after them.", "values": {"refractive_index_at_long_wavelengths": 1.94, "electronic_permittivity": 3.75, "refractive_index_at_589_nm": 2.01, "refractive_index_at_589_nm_by_polarisation": {"along a": 1.83, "along b": 1.96, "along c": 2.22}, "birefringence_at_long_wavelengths": 0.326, "birefringence_at_589_nm": 0.39, "abbe_number": 18, "onset_of_direct_absorption_at_1_per_μm_eV": 3.41, "onset_above_band_gap_eV": 0.08, "onset_of_direct_absorption_at_10_per_μm_eV": 4.06, "direct_absorption_at_589_nm_per_μm": 0, "efficiency_of_an_ideal_solar_cell_0.5_μm_thick_by_direct_absorption_percent": 1.6}, "structure": {"origin_choice": 2, "cell": {"a": 5.591, "b": 7.222, "c": 7.892}, "sites": [["Rb", "2a", 0.25, 0.25, 0.245], ["Hg", "2b", 0.25, 0.75, 0.4099], ["I", "2b", 0.25, 0.75, 0.0744], ["Cl", "4e", 0.25, 0.5023, 0.6351]], "relaxed_in": "r²SCAN+rVV10", "starting_structure": "a calculated one from the Alexandria database"}, "ground_state": {"method": "r²SCAN+rVV10", "program": "dft", "energy_above_hull_meV_per_atom": 45, "magnetic_order": "none"}, "notes_on_the_results": {"notes": ["Every transition is moved up by 0.72 eV, which makes the least direct gap 3.33 eV, as in HSE06. That is also its band gap.", "The transition across r²SCAN+rVV10's least direct gap, at Γ, is weak: its Kane energy 2|p|²/m is 0.93 eV, as a mean over polarisations (0.00 along a, 2.8 along b and 0.00 along c). The first transition at that point whose mean Kane energy is 1 eV or more lies 0.63 eV higher.", "Some polarisation reaches 1 per μm at 3.34 eV, and at 3.80 eV all of them do, a spread of 0.45 eV. By axis, it is first reached at 3.64 eV along a, 3.34 eV along b and 3.80 eV along c.", "Up to 10 eV, the mean ε₂, smoothed by 0.1 eV, has peaks of 4.0 at 4.8 eV, 3.8 at 6.5 eV, 5.0 at 7.6 eV and 4.7 at 8.1 eV.", "Spin–orbit coupling, which is left out, narrows the least direct gap by 0.18 eV, and may move the onsets by as much.", "The remaining notes are on the crystal's structure and ground state.", "The crystal's relaxation moved far from the starting structure.", "The crystal's relaxation began in space group P2_1/m with 10 atoms in the primitive cell, and ended within 0.03 Å of the higher symmetry of space group Pmmn."]}, "run_times": {"this_property": ["HSE06 single point with band energies (10 atoms, 36 k-points, bands at 7 k-points): 25 s on 16 vCPUs (Intel Xeon).", "r²SCAN+rVV10 single point with independent-particle optics (10 atoms, 48 k-points, 12-point k-mesh for the optics, 116 bands, k·p interpolation between the k-points): 66 s on 4 vCPUs (Intel Xeon).", "r²SCAN+rVV10 single point with independent-particle optics (10 atoms, 48 k-points, 1 k-point for the optics, 24 empty bands): 26 s on 4 vCPUs (Intel Xeon).", "Together these used 13 vCPU-minutes."]}}